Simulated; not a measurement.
{"formula": "PdAu5Zn2", "space_group": "Pbam", "property": "relaxed structure and formation energy", "method": {"name": "r²SCAN", "program": "dft", "known_error": "On alloys and other crystals with few anions or none in our tests, it missed measured formation enthalpies by 0.05 eV per atom and volumes by 1.5% on average. Its competing phases and elements may have used any of our builds. Put on one zero, their energies agreed within 0.13 meV per atom in nine of ten, but about one magnetic run in fifty ended in another state."}, "notes": ["A learned potential took the relaxation's first steps, and DFT finished it. No distortion of lower symmetry was looked for, except any that an order of spins or orbitals brings, so the crystal may be unstable against one.", "The values with spin–orbit coupling rest on a further run, with no atom moved. All the others leave it out.", "The hull is built from a list of measured and predicted phases of these elements, in the same method. Most of those were relaxed by a learned potential and then loosely by DFT, which in a few left the potential's cell as it was.", "In our tests the cohesive energies of 22 transition metals missed by 0.4 eV per atom on average, and a compound carries its elements' errors in proportion.", "The states at the Fermi level are averaged over about 0.1 eV.", "A label such as Au1 counts that element's sites, in the structure's order.", "The formation energy is relative to fcc Pd (ferromagnetic in r²SCAN, unlike the real metal; the moments lower that metal by about 10 meV per Pd atom), fcc Au and hcp Zn.", "Our list of phases has no other structure of this formula, so none was compared."], "structure": {"cell": {"a": 5.713, "b": 11.329, "c": 4.015}, "sites": [["Pd", "2a", 0, 0, 0], ["Au", "2c", 0, 0.5, 0], ["Au", "4g", 0.0027, 0.25, 0], ["Au", "4h", 0.2493, 0.1246, 0.5], ["Zn", "4h", 0.2344, 0.8816, 0.5]], "relaxed_in": "r²SCAN", "before_relaxation": {"source": "a calculated one from the Alexandria database", "space_group": "Pbam", "cell": {"a": 5.86, "b": 11.497, "c": 3.985}, "sites": [["Pd", "2a", 0, 0, 0], ["Au", "2c", 0, 0.5, 0], ["Au", "4g", 0.0043, 0.2505, 0], ["Au", "4h", 0.2492, 0.1247, 0.5], ["Zn", "4h", 0.2336, 0.8806, 0.5]]}}, "values": {"formation_energy_eV_per_atom": -0.216, "energy_above_hull_meV_per_atom": 14, "cohesive_energy_eV_per_atom": 3.24, "band_gap_eV": 0.0, "states_at_fermi_level_per_eV_per_atom": 0.35, "unenhanced_sommerfeld_coefficient_mJ_per_K2_per_mol_of_atoms": 0.83, "density_g_per_cm3": 15.62, "volume_Å3_per_atom": 16.24, "magnetic_order": "none", "formation_energy_with_spin_orbit_eV_per_atom": -0.226, "band_gap_with_spin_orbit_eV": 0.0, "states_at_fermi_level_with_spin_orbit_per_eV_per_atom": 0.36, "dimensions_of_bonding": 3, "is_polar": false, "nearest_neighbours_Å": {"Au–Zn": 2.75, "Pd–Zn": 2.76, "Au–Au": 2.83}, "neighbours": {"Pd": "4 Zn at 2.76 Å and 8 Au (2 at 2.83, 4 at 2.84 and 2 at 2.86 Å) [cuboctahedron]", "Au1": "6 Au (2 at 2.83 and 4 at 2.84 Å), 4 Zn at 2.85 Å and 2 Pd at 2.86 Å [cuboctahedron]", "Au2": "7 Au (3 at 2.83, 2 at 2.85 and 2 at 2.86 Å), 1 Pd at 2.83 Å and 4 Zn (2 at 2.84 and 2 at 2.92 Å) [cuboctahedron]", "Au3": "4 Zn at 2.75 to 2.95 Å, 6 Au (2 at 2.83, 2 at 2.84 and 2 at 2.85 Å) and 2 Pd at 2.84 Å [cuboctahedron]", "Zn": "10 Au at 2.75 to 2.95 Å and 2 Pd at 2.76 Å [cuboctahedron]"}, "shortest_distances_of_other_pairs_Å": {"Zn–Zn": 3.79}, "lowest_mixture_of_other_formulas": [{"formula": "Au3Zn", "space_group": "Cmce", "share_of_atoms": 0.5, "formation_energy_eV_per_atom": -0.149, "structure_is_from": "the Materials Project"}, {"formula": "PdAu2Zn", "space_group": "P4/mmm", "share_of_atoms": 0.5, "formation_energy_eV_per_atom": -0.312, "structure_is_from": "Alexandria"}], "energy_above_that_mixture_meV_per_atom": 14}, "notes_on_the_results": {"notes": ["The relaxed crystal is itself among the listed phases, one from Alexandria.", "No lower state came from starting with parallel or opposed spins."]}, "run_times": {"relaxation_and_ground_state": ["The learned potential PET-MAD, first guess at the structure, which DFT may not use (16 atoms): 25 s on 4 vCPUs (AMD EPYC).", "r²SCAN single point, 4 runs (16 atoms): from 27 s (144 k-points, light settings) to 38 s (32 k-points, spin-polarised) on 4 vCPUs (Intel Xeon), summing to 2.0 min.", "r²SCAN single point, 9 runs: from 8 s (16 atoms, 150 k-points, spin-polarised, light settings) to 50 s (32 atoms, 81 k-points, spin-polarised, light settings) on 16 vCPUs, summing to 2.9 min.", "r²SCAN relaxation, 2 runs (16 atoms): 9 s (140 k-points, 6 steps) and 42 s (324 k-points, 5 steps) on 16 vCPUs.", "r²SCAN single point with band energies (16 atoms, 180 k-points, bands at 170 k-points): 25 s on 16 vCPUs (Intel Xeon).", "r²SCAN single point with density of states (16 atoms, 72 k-points, 576-point k-mesh for the density of states): 11 s on 16 vCPUs (AMD EPYC).", "r²SCAN+SOC single point with density of states (16 atoms, 72 k-points, 576-point k-mesh for the density of states): 63 s on 16 vCPUs (AMD EPYC).", "Together these used 97 vCPU-minutes."]}}